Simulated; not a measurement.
{"formula": "TbH3", "space_group": "P-3c1", "property": "optical response and colour of a metal", "method": {"name": "r²SCAN", "program": "our DFT code", "known_error": "In our tests on 21 metals, its reflectance near 633 nm missed the measured one by 4 percentage points in the median, but by 19 to 28 in copper, TiN and AuAl₂, and in an earlier test by 38 in VN."}, "notes": ["The spectrum is that of independent particles, without local fields or spin–orbit coupling. The free electrons' damping isn't calculated, but taken as 0.1 eV. The transitions between bands are smeared by 0.1 eV, and their lifetimes, which would smooth peaks and dips, are left out.", "A reflectance is a flat surface's at normal incidence, and the colour is that of its mirror reflection in daylight. They and ε are means over polarisations. The film is free-standing and has that mean ε, and the sunlight is AM1.5G. The sphere is far smaller than the wavelength, and a value for a range is a mean over photon energy.", "The 4f electrons of Tb are held in the core, so every transition from or to them is missing.", "The remaining notes are on the crystal's structure and ground state.", "Tb is calculated as trivalent, with its 4f electrons held in the core, so their moment and levels are left out. Its PAW file is pslibrary's, regenerated with an added f projector that was set by agreement with VASP."], "caution": "Some of these results are doubtful; see the notes after them.", "structure": {"cell": {"a": 6.362, "c": 6.635}, "sites": [["Tb", "6f", 0.3372, 0, 0.25], ["H", "2a", 0, 0, 0.25], ["H", "4d", "1/3", "2/3", 0.1869], ["H", "12g", 0.0309, 0.352, 0.9087]], "relaxed_in": "r²SCAN", "starting_structure": "a calculated one from the Materials Project"}, "values": {"unscreened_plasma_energy_of_free_electrons_eV": null, "polarisation_of_plasmon_and_onset": "none, as they are those of the mean ε", "lowest_plasmon_eV": null, "interband_onset_eV": 2.07, "reflectance_percent": {"450 nm": 30, "550 nm": 26, "633 nm": 25, "650 nm": 25}, "permittivity_at_633_nm": {"ε1": 9.0, "ε2": 0.46}, "interband_ε2": {"0.5 eV": 0.0, "0.75 eV": 0.0, "1 eV": 0.0, "1.25 eV": 0.0, "1.5 eV": 0.0, "2 eV": 0.7, "3 eV": 7.0, "5 eV": 6.2}, "colour_CIELAB": {"L*": 58, "a*": 2, "b*": -6, "C*": 6}, "sunlight_absorbed_by_an_opaque_piece_percent": 76, "daylight_through_a_10_nm_film_percent": 74, "width_of_hyperbolic_range_eV": 0.0, "absorption_of_a_small_sphere_in_water_um2_per_um3": {"400 to 700 nm": 3.9, "700 to 1350 nm": 0.01}, "mean_interband_ε2_from_800_to_2500_nm": 0.0}, "ground_state": {"method": "r²SCAN", "program": "our DFT code", "energy_above_hull_meV_per_atom": 0, "magnetic_order_without_4f_moments": "none"}, "notes_on_the_results": {"notes": ["In this method it is a semimetal, whose few free carriers depend on how the Fermi level is smeared. Their plasma energy comes out about 0.2 eV, which is too rough to count as a value, and the plasmon gets none either.", "Up to 8 eV, the mean ε₂ of the transitions between bands has local peaks of 7.0 at 3.0 eV and 7.3 at 4.1 eV. It first reaches 1 at 2.07 eV.", "At 633 nm, depending on the polarisation, it reflects 24% across c and 27% along c, a contrast of 3 points.", "The absorption of a small sphere of it in water has no strong, clear peak between 0.5 and 5 eV, but rises to 41 μm² per μm³ by 5 eV. The sphere's plasmon needs ε₁ near −3.5 and a small ε₂.", "The remaining notes are on the crystal's structure and ground state.", "The ground state's bands, in r²SCAN, touch or overlap only slightly, and that functional can close a real gap."]}, "run_times": {"this_property": ["Our DFT code, r²SCAN single point with independent-particle optics (24 atoms, 336 k-points, 110 empty bands): 7.8 min on 16 vCPUs (AMD EPYC)."]}}